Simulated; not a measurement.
{"formula": "Sc2Mn12P7", "space_group": "P-6", "property": "Bader charges", "method": {"name": "r²SCAN, with Bader's analysis of the density", "program": "our DFT code", "known_error": "In our tests on over 100 crystals, our DFT code's and VASP's mean charges of an element differed by 0.01 e in the median, and by about 0.3 e at most, in perchlorates, where our DFT code's match a calculation with all the electrons."}, "notes": ["Sites are numbered by element in the order of the structure's list, and are given only where an element's atoms differ by 0.05 e or more.", "A Bader charge is not an oxidation state: in a salt it's usually smaller, and in an alloy it also counts how the atoms share the space.", "Our own script averages the atoms' charges, and gives any maximum of the density on a bond between two like atoms of a non-metal or metalloid to those atoms.", "Electrons between the atoms, as in an electride, count as an atom's unless the density has a maximum there.", "The remaining notes are on the crystal's structure and ground state.", "r²SCAN can give a metal moments that are too large, or that the real one lacks, and can choose the wrong order.", "r²SCAN's large moments on Mn made several metals' volumes over 5% too large in our tests."], "caution": "The crystal's structure or ground state is in some doubt; see the notes after the results.", "values": {"mean_charges_e": {"Sc": 1.6, "Mn": 0.53, "P": -1.37}, "charges_of_unlike_sites_e": {"Mn1": 0.46, "Mn2": 0.48, "Mn3": 0.39, "Mn4": 0.81, "P1": -1.24, "P2": -1.39, "P3": -1.4}, "mean_basin_volumes_Å3": {"Sc": 10.5, "Mn": 11.0, "P": 17.4}}, "structure": {"cell": {"a": 9.432, "c": 3.558}, "sites": [["Sc", "1a", 0, 0, 0], ["Sc", "1d", "1/3", "2/3", 0.5], ["Mn", "3j", 0.0979, 0.3818, 0], ["Mn", "3j", 0.3882, 0.2201, 0], ["Mn", "3k", 0.0549, 0.7675, 0.5], ["Mn", "3k", 0.5323, 0.1011, 0.5], ["P", "1e", "2/3", "1/3", 0], ["P", "3j", 0.0902, 0.6233, 0], ["P", "3k", 0.2421, 0.0449, 0.5]], "relaxed_in": "r²SCAN", "starting_structure": "a calculated one from the Materials Project"}, "ground_state": {"method": "r²SCAN", "program": "our DFT code", "energy_above_hull_meV_per_atom": 3, "magnetic_order": "antiferromagnetic"}, "notes_on_the_results": {"notes": ["The remaining notes are on the crystal's structure and ground state.", "A non-collinear magnetic order, of which none was calculated, is likely to be lower.", "In its magnetic order, a distortion strains the crystal by up to 0.3% and shifts atoms by up to 0.04 Å, which is averaged out in the structure that is given."]}, "run_times": {"this_property": ["Our DFT code, r²SCAN single point with Bader charges (42 atoms, 160 k-points, spin-polarised): 15 min on 16 vCPUs (Intel Xeon)."]}}